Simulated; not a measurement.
{"formula": "Pb4SeCl6", "space_group": "Cm", "property": "refractive index and optical absorption", "method": {"name": "r²SCAN+rVV10 by independent particles, moved to HSE06's gap, without excitons, local fields, phonons or spin–orbit coupling", "program": "dft", "known_error": "In our tests on 54 crystals with direct gaps over 1.2 eV, it missed the refractive index measured below the gap by 3% on average, while Abbe numbers were about a quarter too high, and absorption near the edge was often only half the measured."}, "notes": ["If p, d or f levels of Pb form a band edge, spin–orbit coupling mixes them, which can brighten a weak or forbidden transition, though not one that parity forbids, and can shrink the spread between polarisations.", "The onsets share the error of HSE06's gap. In our tests on ten halides of Tl or Pb, HSE06 without spin–orbit coupling missed the measured gap by 0.3 eV on average, either way.", "In our tests on five halides of Tl or Pb, HSE06's gap with the coupling was 0.4 to 1.0 eV narrower than the measured one.", "Coordinates of k are in the reciprocal axes of the conventional cell.", "The remaining notes are on the crystal's structure and ground state.", "Without spin–orbit coupling, the gap in r²SCAN+rVV10 of a halide of Tl or Pb is typically about 10% too narrow.", "With spin–orbit coupling a gap in r²SCAN+rVV10 is usually too narrow, so it needn't be nearer the real one than the gap without."], "caution": "Some of these results are doubtful; see the notes after them.", "structure": {"cell": {"a": 17.168, "b": 4.293, "c": 9.289, "beta": 120.96}, "sites": [["Pb", "2a", 0, 0, 0], ["Pb", "2a", 0.2553, 0, 0.5071], ["Pb", "2a", 0.4927, 0, 0.4761], ["Pb", "2a", 0.724, 0, -0.0348], ["Se", "2a", 0.5148, 0, 0.8107], ["Cl", "2a", 0.1367, 0, 0.6611], ["Cl", "2a", 0.1964, 0, 0.1392], ["Cl", "2a", 0.378, 0, 0.0889], ["Cl", "2a", 0.6219, 0, 0.3352], ["Cl", "2a", 0.8123, 0, 0.7466], ["Cl", "2a", 0.866, 0, 0.4105]], "relaxed_in": "r²SCAN+rVV10", "starting_structure": "a calculated one from the Alexandria database"}, "values": {"refractive_index_at_long_wavelengths": 2.39, "electronic_permittivity": 5.71, "refractive_index_at_589_nm": 2.54, "refractive_index_at_589_nm_by_polarisation": {"at 51° from a": 2.51, "along b": 2.53, "at 20° from c": 2.58}, "birefringence_at_long_wavelengths": 0.053, "birefringence_at_589_nm": 0.068, "abbe_number": 12, "onset_of_direct_absorption_at_1_per_μm_eV": 3.07, "onset_above_band_gap_eV": 0.22, "onset_of_direct_absorption_at_10_per_μm_eV": 3.65, "direct_absorption_at_589_nm_per_μm": 0, "efficiency_of_an_ideal_solar_cell_0.5_μm_thick_by_direct_absorption_percent": 4.1}, "ground_state": {"method": "r²SCAN+rVV10", "program": "dft", "energy_above_hull_meV_per_atom": 28, "magnetic_order": "none"}, "notes_on_the_results": {"notes": ["Every transition is moved up by 0.40 eV, which makes the least direct gap 2.88 eV, as in HSE06. The band gap in HSE06 is 2.85 eV, and without phonons nothing is absorbed between the two.", "The transition across r²SCAN+rVV10's least direct gap, at the zone-boundary point k = (0, 0, 0.5), is weak: its Kane energy 2|p|²/m is 0.35 eV, as a mean over polarisations. The first transition at that point whose mean Kane energy is 1 eV or more lies 0.45 eV higher.", "Some polarisation reaches 1 per μm at 2.96 eV, and at 3.33 eV all of them do, a spread of 0.37 eV. The first polarisation lies at 5° from c and the last along b, 90° apart.", "Up to 10 eV, the mean ε₂, smoothed by 0.1 eV, has a peak of 10 at 5.7 eV.", "Sunlight (AM1.5G) offers 2.8 mA/cm² above the band gap of 2.85 eV, of which a film 500 nm thick on a mirror, with no reflection at its front, absorbs 1.8. With only the radiative loss of a perfect absorber with that gap, a film's efficiency would be 4.1%.", "Spin–orbit coupling, which is left out, narrows the least direct gap by 0.41 eV, and may move the onsets by as much. The Abbe number would be lower, with the edge so near to blue light. A solar cell's efficiency could be far from this one.", "The remaining notes are on the crystal's structure and ground state.", "The crystal's relaxation moved far from the starting structure."]}, "run_times": {"this_property": ["HSE06 single point with band energies (11 atoms, 54 k-points, bands at 6 k-points): 80 s on 16 vCPUs (Intel Xeon).", "r²SCAN+rVV10 single point with independent-particle optics (11 atoms, 60 k-points, 15-point k-mesh for the optics, 110 bands, k·p interpolation between the k-points): 82 s on 4 vCPUs (Intel Xeon).", "r²SCAN+rVV10 single point with independent-particle optics (11 atoms, 60 k-points, 1 k-point for the optics, 21 empty bands): 77 s on 4 vCPUs (Intel Xeon).", "Together these used 32 vCPU-minutes."]}}